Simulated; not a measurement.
{"formula": "Mg2P2Se6", "space_group": "R-3", "property": "point defect", "of": {"defect": "Sb on Se's site"}, "method": {"name": "r²SCAN+rVV10 supercell at one k-point, searched from several starting structures in PBEsol, corrected for its size, and set against HSE06's band edges", "program": "VASP 6.6.1, with our DFT code for the band edges and the permittivity, our DFT code for the search for higher spins, and pydefect 0.10.1 for the correction", "known_error": "Twenty-four acceptors' levels were 0.26 eV from measured ones on average, and mostly too deep; formation energies were 0.5 eV off for Schottky and Frenkel pairs, nearly all in halides, and a like calculation of neutral oxygen vacancies was 0.8 eV off."}, "notes": ["Charges from +3 to −1 were calculated, in a supercell of 50 atoms whose images lie 10.0 Å apart. There, at one mean-value k-point, away from Γ, VASP relaxed 15 defect structures with PBEsol, and then, with r²SCAN+rVV10, the best at each charge that the defect held. A relaxation stops, often at its first step in the second functional, once it is predicted to gain under 4 meV more in the first or 8 meV in the second, and that gain is counted. One that runs out of steps may have up to 50 meV left. The size correction (after Kumagai and Oba) uses a static permittivity of 5.0 to 10.5 by axis.", "The remaining notes are on the crystal's structure and ground state.", "The gap in r²SCAN+rVV10 is typically 20 to 30% too narrow, by our tests."], "caution": "Some of these results are doubtful; see the notes after them.", "values": {"host_band_gap_eV": 3.01, "stable_charges": [3, 2, 1, 0, -1], "transition_levels": [{"charges": "+3/+2", "above_valence_band_eV": null, "below_conduction_band_eV": null}, {"charges": "+2/+1", "above_valence_band_eV": null, "below_conduction_band_eV": null}, {"charges": "+1/0", "above_valence_band_eV": 0.84, "below_conduction_band_eV": 2.16}, {"charges": "0/-1", "above_valence_band_eV": 1.47, "below_conduction_band_eV": 1.54}], "formation_energy_with_fermi_level_at_valence_band_top_eV": {"+3": null, "+2": null, "+1": null, "0": 2.03, "-1": 3.49}, "formation_energy_with_fermi_level_in_mid_gap_eV": 1.99, "growth_for_these_energies": {"favours_the_defect": "most", "chemical_potentials_from_elements_at_0_K_eV": {"Sb": -0.2, "Se": -0.35}, "in_equilibrium_with": ["elemental P", "solid MgSe from the Materials Project", "solid Sb₂Se₃ from the Materials Project"]}, "unpaired_electrons": {"+3": null, "+2": null, "+1": null, "0": 1, "-1": 0}, "capture_of_a_carrier": {"charge_before": 0, "captures": "electron", "zero_phonon_line_eV": 1.54, "relaxation_energy_eV": 0.41, "mean_phonon_energy_meV": 32, "huang_rhys_factor": null, "classical_barrier_to_nonradiative_capture_eV": null, "emission_peak_if_radiative_eV": 1.13, "emission_width_at_300_K_eV": 0.36}}, "structure": {"cell": {"a": 6.394, "c": 20.234}, "sites": [["Mg", "6c", 0, 0, 0.1678], ["P", "6c", 0, 0, 0.4451], ["Se", "18f", 0.0016, 0.3384, 0.2514]], "relaxed_in": "r²SCAN+rVV10", "starting_structure": "a measured one from the Crystallography Open Database"}, "ground_state": {"method": "r²SCAN+rVV10", "program": "our DFT code", "energy_above_hull_meV_per_atom": 0, "magnetic_order": "none"}, "notes_on_the_results": {"notes": ["Aligned by the mean electrostatic potential, HSE06's valence-band top lies 0.33 eV below r²SCAN+rVV10's, and its conduction-band bottom 0.24 eV above r²SCAN+rVV10's, whose gap is 2.44 eV with the supercell's settings. Unless it is said below, a deep level stays put while those edges move, so its depth changes by that edge's shift.", "At a charge of −1, it has 1 P at 2.45 Å and 2 Mg at 2.92 Å, where Se had 1 P at 2.19 Å and 2 Mg at 2.74 Å, and lies 0.3 Å off the site. At a charge of 0, with one unpaired electron and 57% of the atoms' spin on one Sb, it has 1 P at 2.49 Å and 1 Mg at 2.97 Å, where Se had 1 P at 2.19 Å and 1 Mg at 2.74 Å, and lies 0.4 Å off the site. At a charge of +1, with two unpaired electrons and 58% of the atoms' spin on one Sb, it has 1 P at 2.56 Å, where Se had 1 P at 2.19 Å, and lies 0.5 Å off the site. At a charge of +2, with one unpaired electron and 58% of the atoms' spin on one Sb, it has 1 P at 2.65 Å and 2 Se at 2.69 to 3.20 Å, where Se had 1 P at 2.19 Å, and lies 1.0 Å off the site. At a charge of +3, it has 5 Se at 2.73 to 2.92 Å, where Se had 1 P at 2.19 Å (of which 1 P is now 4.03 Å away), and lies 2.6 Å off the site.", "Where a closed shell's last filled and first empty orbitals lay close in energy and were at least partly localised, our DFT code relaxed it in r²SCAN+rVV10 both without spin and as a triplet. For the charge of +1, where they lay 0.87 eV apart, the triplet was then relaxed in VASP too, and there it lies 0.18 eV lower than the closed shell, and so takes its place. No state with opposed spins and no net moment was sought.", "At a charge of 0 the defect can capture an electron from the conduction-band bottom, which frees 1.54 eV. The atoms then move, by 5.0 amu^½ Å in mass-weighted distance, and give 0.41 eV to phonons, so the emission peaks at 1.13 eV. Of that relaxation, 0.12 eV is the correction for the cell's size, mostly for the ions' polarisation beyond it. The motion and its forces are only those within the cell. By the forces that set off that motion, the phonons' mean energy is 32 meV. That makes the band 0.27 eV wide at half its height in the cold, and 0.36 eV at 300 K. The classical barrier to capture and the Huang–Rhys factor are too sensitive to the small forces that were left on the initial structure to be given. Any error in HSE06's gap passes into these energies. Stiff modes rule the phonons' mean energy, so a Huang–Rhys factor made from it would be a lower bound. The electron is taken from its band's edge, though by this method it first traps itself in this crystal, by perhaps 0.26 eV, which would lower the zero-phonon line by as much. In our tests in GaN, this method's emission peaks were 0.15 to 0.9 eV too low.", "That near the valence-band top, and at so high a charge, (+3/+2) may not lie in the gap at all, given the error of the correction for the cell's size.", "Where this defect's charge is +3, an atom has left its site, or a carrier lies some way off, so the defect has no clear centre. The size correction's point charge is then put at whichever of several places, among the defect's parts, makes the correction largest. One point charge describes so extended a defect only roughly, so that energy and its levels are less sure.", "The size correction reaches 2.1 eV, so the energy at a charge of +3 is less sure. The level (+3/+2) lies inside r²SCAN's own valence band, and would leave the gap if it moved with that edge to HSE06's. The level (+2/+1) lies inside r²SCAN's own valence band, and would leave the gap if it moved with that edge to HSE06's. Each charge's spin was chosen in PBEsol, unless a triplet was run as above, and at a k-point that splits degenerate levels, so a higher one may be the true one. At a charge of +3 it has moved so far that it is really an interstitial beside a vacancy. Only the nearest neighbours are listed, so longer bonds may be left out. HSE06 often makes so wide a gap too narrow, by a few tenths of an eV or, in the widest, by over 2 eV, so levels may lie further from one edge or both than is given, and one just inside the true gap may be missed. The edges' error also passes into the formation energies of charged states, and of those with a shallow or localised carrier.", "With two or more holes, this defect may have a lower structure than the search found, since the atoms around it can then bond or move in more ways than were tried. So the values that this is likeliest to change aren't given, and the others are for the structures that were found."]}, "run_times": {"this_property": ["Our DFT code, r²SCAN single point, 2 runs (10 atoms): 6 s (50 k-points) and 24 s (196 k-points) on 4 vCPUs (Intel Xeon).", "Our DFT code, r²SCAN single point with band energies, 4 runs (10 atoms): from 7 s (50 k-points, bands at 45 k-points) to 22 s (50 k-points, bands at 65 k-points) on 4 vCPUs, summing to 48 s.", "Our DFT code, HSE06 single point with band energies (10 atoms, 50 k-points, bands at 4 k-points): 74 s on 16 vCPUs (AMD EPYC).", "Our DFT code, r²SCAN DFPT Γ-point phonons, permittivity and Born charges with their ground state (10 atoms, 81 k-points, further k-points of its own for the field's response): 52 s on 16 vCPUs (AMD EPYC).", "pydefect, finite-size charge corrections, 20 runs: 2 to 5 s each on 4 vCPUs, summing to 52 s.", "Our DFT code, r²SCAN+rVV10 relaxation of a supercell's atoms, to compare its spins, 2 runs (50 atoms, 1 k-point): 2.2 min (4 steps) and 7.4 min (spin-polarised, 7 steps) on 4 vCPUs (Intel Xeon).", "Its runs, timed or not, include those on the perfect crystal, and any on an element, but not those behind its hull of competing phases."]}}